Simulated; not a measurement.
{"formula": "C13H13NO2S", "space_group": "P-1", "property": "spin–orbit splittings at the band edges", "method": {"name": "r²SCAN with spin–orbit coupling", "program": "dft", "known_error": "In our tests on 11 semiconductors with no atom heavier than tellurium, r²SCAN's split-off energies were typically 5% under the measured ones (in Carrier and Wei, arXiv:cond-mat/0403409), while its gaps are usually too narrow, and its spin splittings have had only one test against measurement (Sakano et al., arXiv:1205.3005)."}, "notes": ["The bands, and so the gap, were made self-consistent with spin–orbit coupling, with no atom moved.", "The crystal has an inversion, which with time reversal keeps every level twofold, so no band's spins are split.", "Coordinates of k are in the reciprocal axes of the conventional cell.", "The remaining notes are on the crystal's structure and ground state.", "In a crystal of molecules, the gap in r²SCAN+rVV10 was typically 35 to 45% narrower than by G₀W₀ in our tests."], "values": {"r²SCAN_gap_without_the_coupling_eV": 2.87, "r²SCAN_gap_with_the_coupling_eV": 2.87, "valence_top_at": "zone-boundary point k = (0, 0, 0.5)", "conduction_bottom_at": "near k = (0, 0.29, 0.17)", "valence_spin_splitting_meV": 0, "valence_spin_splitting_coefficient_α_eV_Å": 0, "conduction_spin_splitting_meV": 0, "conduction_spin_splitting_coefficient_α_eV_Å": 0}, "structure": {"cell": {"a": 7.158, "b": 8.218, "c": 10.271, "alpha": 104.56, "beta": 99.14, "gamma": 93.18}, "sites": [["C", "2i", 0.0662, 0.1785, 0.3538], ["C", "2i", 0.1769, 0.7668, 0.971], ["C", "2i", 0.1792, 0.8118, 0.1111], ["C", "2i", 0.193, 0.9136, 0.3924], ["C", "2i", 0.2059, 0.7509, 0.3338], ["C", "2i", 0.1992, 0.0444, 0.3139], ["C", "2i", 0.2154, 0.6042, 0.9099], ["C", "2i", 0.2151, 0.6955, 0.1898], ["C", "2i", 0.2512, 0.4867, 0.9866], ["C", "2i", 0.2506, 0.5319, 0.126], ["C", "2i", 0.2793, 0.3165, 0.7727], ["C", "2i", 0.3179, 0.1884, 0.9661], ["C", "2i", 0.4032, 0.1239, 0.335], ["H", "2i", 0.0812, 0.8776, 0.6705], ["H", "2i", 0.0807, 0.2754, 0.2993], ["H", "2i", 0.1022, 0.2375, 0.4636], ["H", "2i", 0.1439, 0.8576, 0.9127], ["H", "2i", 0.19, 0.9609, 0.5002], ["H", "2i", 0.196, 0.1551, 1.0092], ["H", "2i", 0.2095, 0.6576, 0.3923], ["H", "2i", 0.2764, 0.4415, 0.1861], ["H", "2i", 0.3407, 0.0826, 0.8842], ["H", "2i", 0.41, 0.2205, 0.279], ["H", "2i", 0.4446, 0.2202, 0.0457], ["H", "2i", 0.4529, 0.1829, 0.4438], ["H", "2i", 0.497, 0.0275, 0.3017], ["O", "2i", 0.1311, 0.9685, 0.1675], ["O", "2i", 0.304, 0.1923, 0.6862], ["N", "2i", 0.2836, 0.3301, 0.9086], ["S", "2i", 0.2299, 0.5155, 0.7395]], "relaxed_in": "r²SCAN+rVV10", "starting_structure": "a measured one from the Crystallography Open Database"}, "ground_state": {"method": "r²SCAN+rVV10", "program": "dft", "energy_above_hull_meV_per_atom": 177, "magnetic_order": "none"}, "notes_on_the_results": {"notes": ["Without the coupling, neither edge is a threefold level that lies clear of the other bands, so no split-off energy is given.", "The remaining notes are on the crystal's structure and ground state.", "Its volume ends 7% smaller than in the measured structure from which it began. The calculation leaves out thermal and zero-point expansion."]}, "run_times": {"this_property": ["r²SCAN single point, 2 runs (60 atoms): 9 s (18 k-points) and 20 s (84 k-points) on 16 vCPUs (Intel Xeon).", "r²SCAN single point with band energies, 3 runs (60 atoms, 18 k-points): from 13 s (bands at 15 k-points) to 20 s (bands at 46 k-points) on 16 vCPUs (Intel Xeon), summing to 50 s.", "r²SCAN+SOC single point with band energies (60 atoms, 18 k-points, with a search for the band edges over many further k-points): 48 s on 16 vCPUs (Intel Xeon).", "Together these used 34 vCPU-minutes."]}}